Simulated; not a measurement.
{"formula": "Ca3Ga2Sn4", "space_group": "C2/m", "property": "electric field gradients and quadrupole couplings", "method": {"name": "r²SCAN", "program": "dft", "known_error": "In our tests on 74 crystals, 83 quadrupole couplings of various elements lay typically 10% from the measured ones, and within 25% four times in five, though small ones can be far off."}, "notes": ["The gradients are for atoms at rest. Vzz is the tensor's principal value of largest size. A coupling is the size of eQVzz/h, for the isotope's tabulated quadrupole moment Q (Stone, IAEA, INDC(NDS)-0833, 2021). A site's number counts its element's sites in the structure's order.", "Spin–orbit coupling is left out, which can move the gradients at and beside Sn. In our tests it moved some heavy elements' by next to nothing, and Bi's in Bi₂Se₃ by over half."], "caution": "Some of these results are doubtful; see the notes after them.", "structure": {"cell": {"a": 12.475, "b": 4.421, "c": 9.332, "beta": 109.08}, "sites": [["Ca", "2a", 0, 0, 0], ["Ca", "4i", 0.3767, 0, 0.3144], ["Ga", "4i", 0.2921, 0, 0.6474], ["Sn", "4i", 0.0895, 0, 0.384], ["Sn", "4i", 0.3018, 0, 0.9476]], "relaxed_in": "r²SCAN", "starting_structure": "a calculated one from the Alexandria database"}, "values": {"sites": {"Ca1": {"Vzz_1e21_V_per_m2": -1.1, "asymmetry": 0.76, "isotope": "43Ca", "quadrupole_coupling_size_MHz": 1.08, "highest_NQR_line_MHz": 0.218}, "Ca2": {"Vzz_1e21_V_per_m2": -0.56, "asymmetry": 0.77, "isotope": "43Ca", "quadrupole_coupling_size_MHz": 0.556, "highest_NQR_line_MHz": 0.111}, "Ga": {"Vzz_1e21_V_per_m2": 4.48, "asymmetry": 0.74, "Vzz_axis": "at 89° to its shortest bond (to Sn)", "isotope": "69Ga", "quadrupole_coupling_size_MHz": 18.5, "highest_NQR_line_MHz": 10.1}, "Sn1": {"Vzz_1e21_V_per_m2": 7.34, "asymmetry": 0.29}, "Sn2": {"Vzz_1e21_V_per_m2": -12.3, "asymmetry": 0.04}}}, "ground_state": {"method": "r²SCAN", "program": "dft", "energy_above_hull_meV_per_atom": 76, "magnetic_order": "none"}, "notes_on_the_results": {"notes": ["By Löwdin's projections, Ga's p orbital along the axis of Vzz holds 0.64 electrons, and the two across it 0.76 each on average. These counts move charge from anions to cations, so they compare only between sites with like neighbours, and to about 0.03 electron. In our tests an imbalance of under 0.2 electron followed the gradient poorly.", "At Ca1, Ca2, Sn1 and Sn2, a coarser mesh of k-points may change the gradient by up to a quarter, or by 0.04 × 10²¹ V/m² where it is small."]}, "run_times": {"this_property": ["r²SCAN single point with electric field gradients, 2 runs (9 atoms): 19 s (768 k-points) and 37 s (1,920 k-points) on 16 vCPUs (AMD EPYC).", "r²SCAN single point (9 atoms, 400 k-points): 14 s on 16 vCPUs (AMD EPYC).", "Together these used 19 vCPU-minutes."]}}